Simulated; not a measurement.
{"formula": "Y2PtN2", "space_group": "I4/mmm", "property": "phonon spectrum", "method": {"name": "harmonic phonons by finite displacements in r²SCAN", "program": "Our DFT code for the forces and phonopy 4.13 for the interpolation, with our own scripts for the force constants and sums", "known_error": "In our tests on crystals that r²SCAN makes metals without moments, the entropy at 298 K was typically 2% from the measured one and at worst 13% too low (13 crystals), the highest optical frequency at Γ, without any longitudinal shift, typically 4% and at worst 14% (14), and the zone's boundary wasn't tested."}, "notes": ["The force constants are from frozen waves at 13 distinct wavevectors, on a superlattice that is at least 13 Å across.", "The electrons are smeared by 0.15 eV, which weakens any anomaly that comes from the Fermi surface.", "The sums over the modes are given whether or not the crystal survives to each temperature, and leave out anharmonicity, thermal expansion and the electrons' part.", "The k-points can move a metal's low modes far: in our tests a denser mesh raised one by half in one metal, and made a large imaginary one real in another.", "An instability that the Fermi surface causes between the calculated wavevectors could be missed, as could a weak one to a uniform strain.", "The Debye temperature is that of a Debye spectrum with the same mean frequency, and can lie far from the usual one, which rests on the sound waves.", "The dispersion's lines are in the reciprocal axes of the conventional cell, and run from Γ up to the wave that doubles the primitive cell. A point with * is interpolated, which is least sure for the lowest branches, and can make a real mode imaginary.", "Wavevectors q are in the reciprocal axes of the conventional cell.", "The values leave out spin–orbit coupling."], "caution": "Some of these results are doubtful; see the notes after them.", "values": {"has_imaginary_modes": false, "highest_frequency_cm-1": 641, "optical_frequencies_at_gamma_cm-1": [110, 110, 154, 154, 163, 243, 307, 307, 331, 331, 490, 640], "frequencies_at_zone_boundary_cm-1": {"q = (0, 0, 1)": [67, 67, 74, 74, 133, 152, 152, 174, 230, 306, 306, 329, 329, 624, 635], "q = (1/2, 1/2, 0)": [70, 76, 127, 163, 186, 194, 199, 232, 234, 358, 381, 421, 442, 526, 616], "q = (1/2, 0, 1/2)": [77, 80, 126, 132, 138, 153, 157, 247, 279, 384, 411, 485, 497, 580, 629]}, "dispersion_cm-1": {"(ζ, 0, 0)": {"ζ = 0": [0, 0, 0, 110, 110, 154, 154, 163, 243, 307, 307, 331, 331, 490, 640], "ζ = 1/4*": [65, 68, 79, 119, 149, 152, 175, 209, 232, 349, 375, 420, 491, 525, 635], "ζ = 1/2": [77, 84, 123, 130, 140, 149, 162, 245, 281, 384, 412, 468, 515, 579, 628], "ζ = 3/4*": [78, 78, 104, 120, 142, 151, 157, 220, 237, 347, 376, 432, 449, 613, 626], "ζ = 1": [67, 67, 74, 74, 133, 152, 152, 174, 230, 306, 306, 329, 329, 624, 635]}, "(ζ, ζ, 0)": {"ζ = 0": [0, 0, 0, 110, 110, 154, 154, 163, 243, 307, 307, 331, 331, 490, 640], "ζ = 1/8*": [45, 51, 72, 124, 142, 147, 171, 180, 232, 344, 360, 368, 428, 506, 637], "ζ = 1/4": [66, 86, 90, 142, 151, 173, 199, 202, 236, 374, 386, 421, 493, 526, 631], "ζ = 3/8*": [69, 81, 119, 149, 179, 180, 207, 224, 239, 377, 397, 411, 467, 528, 621], "ζ = 1/2": [70, 76, 127, 163, 186, 194, 199, 232, 234, 358, 381, 421, 442, 526, 616]}, "(0, 0, ζ)": {"ζ = 0": [0, 0, 0, 110, 110, 154, 154, 163, 243, 307, 307, 331, 331, 490, 640], "ζ = 1/4*": [18, 18, 43, 107, 107, 154, 154, 174, 241, 307, 307, 331, 331, 525, 641], "ζ = 1/2": [35, 35, 83, 98, 98, 153, 153, 184, 237, 306, 306, 331, 331, 589, 637], "ζ = 3/4*": [53, 53, 86, 86, 117, 153, 153, 181, 232, 306, 306, 330, 330, 624, 632], "ζ = 1": [67, 67, 74, 74, 133, 152, 152, 174, 230, 306, 306, 329, 329, 624, 635]}}, "density_of_states": {"bin_width_cm-1": 40, "percent_of_modes": [0, 10, 8, 17, 11, 10, 4, 0, 3, 8, 6, 6, 2, 3, 3, 7, 0]}, "mean_frequency_cm-1": 280, "mean_frequency_by_element_cm-1": {"Y": 183, "Pt": 101, "N": 466}, "debye_temperature_of_the_mean_frequency_K": 537, "widest_gap_cm-1": 25, "branch_groups": [{"branches": 9, "range_cm-1": [0, 281], "kinetic_energy_percent": {"Y": 66, "Pt": 33}}, {"branches": 6, "range_cm-1": [306, 641], "kinetic_energy_percent": {"N": 97}}], "zero_point_energy_meV_per_atom": 52.0, "vibrational_free_energy_meV_per_atom": {"50 K": 52, "100 K": 49, "200 K": 36, "298 K": 14, "600 K": -92, "1000 K": -290}, "vibrational_entropy_J_per_K_mol_atoms": {"50 K": 2.3, "100 K": 7.7, "200 K": 17.6, "298 K": 25.3, "600 K": 41.1, "1000 K": 53.4}, "isochoric_heat_capacity_J_per_K_mol_atoms": {"50 K": 4.9, "100 K": 10.9, "200 K": 17.7, "298 K": 20.8, "600 K": 23.7, "1000 K": 24.5}, "isochoric_specific_heat_at_298_K_J_per_g_K": 0.26, "mean_on_site_force_constant_N_per_m": {"Y": 193, "Pt": 164, "N": 189}, "rms_displacement_along_one_axis_at_298_K_Å": {"Y": 0.061, "Pt": 0.073, "N": 0.069}, "rms_displacement_along_one_axis_at_0_K_Å": {"Y": 0.034, "Pt": 0.032, "N": 0.053}, "rms_displacement_by_axis_at_298_K_Å": {"Y": {"c": 0.062, "perpendicular to c": 0.06}, "Pt": {"c": 0.055, "perpendicular to c": 0.081}, "N": {"c": 0.064, "perpendicular to c": 0.071}}}, "structure": {"cell": {"a": 3.44, "c": 12.69}, "sites": [["Y", "4e", 0, 0, 0.3458], ["Pt", "2a", 0, 0, 0], ["N", "4e", 0, 0, 0.1651]], "relaxed_in": "r²SCAN", "starting_structure": "a calculated one from the Alexandria database"}, "ground_state": {"method": "r²SCAN", "program": "our DFT code", "energy_above_hull_meV_per_atom": 0, "magnetic_order": "none"}, "repeats": [{"of": "harmonic phonons", "report": ["VASP repeated the harmonic phonons with r²SCAN, on our DFT code's structure, at 6 of its 13 wavevectors, Γ among them. The other wavevectors have our DFT code's force constants, corrected by the difference between the codes.", "Stability of the harmonic phonons in r²SCAN: no mode is imaginary at the wavevectors that were calculated, and the interpolation finds none between them, though it can miss a weak instability to a uniform strain.", "At Γ the optical modes are at 110 (×2), 155 (×2), 163, 243, 309 (×2), 333 (×2), 492 and 641 cm⁻¹. The whole spectrum's top is 642 cm⁻¹.", "On the zone's boundary, where a wave doubles the cell, the lowest mode at each point is 67 cm⁻¹ at q = (0, 0, 1), 70 cm⁻¹ at q = (1/2, 1/2, 0) and 76 cm⁻¹ at q = (1/2, 0, 1/2). The softest has 86% of its kinetic energy on Y and 14% on N, and moves the atoms mostly perpendicular to c. Here q is in the reciprocal axes of the conventional cell.", "Branches, with each element's share of their kinetic energy: 9 from 0 to 282 cm⁻¹ (66% Y, 33% Pt); 6 from 308 to 642 cm⁻¹ (97% N). The gap between them is 26 cm⁻¹ wide, and the frequency of its upper edge is 1.09 times that of its lower edge.", "The mean frequency is 280 cm⁻¹. By element it is 183 for Y, 101 for Pt and 467 for N. At 298 K the root-mean-square displacement along one axis, averaged over all directions, is 0.061 Å for Y, 0.073 Å for Pt and 0.069 Å for N.", "The zero-point energy is 52.1 meV per atom, and the vibrational free energy, with it, is 14 meV per atom at 298 K, −92 at 600 K and −290 at 1000 K. At 298 K the entropy is 25.3 and the heat capacity at constant volume 20.8 J/(K·mol of atoms), which is 83% of 3R. These leave out anharmonicity, thermal expansion and the electrons' part.", "For this check both codes moved the atoms by about 0.025 Å, and not the first run's 0.003, so our test by energy that the electrons kept their state is looser. VASP's energy at rest isn't tested, since the codes' energies can't be compared. An instability that VASP would find at a wavevector that it didn't repeat can be missed.", "VASP repeated the forces on our DFT code's structure, and only at some wavevectors, by which our DFT code's were corrected at the rest."], "run_times": {"this_calculation": ["Our DFT code, r²SCAN single point, 23 runs: from 8 s (5 atoms, 1,600 k-points) to 99 s (20 atoms, 400 k-points) on 16 vCPUs, summing to 13 min.", "phonopy, phonon spectrum and thermal properties from given force constants (5 atoms): 1 s on 4 vCPUs (AMD EPYC)."]}}], "notes_on_the_results": {"notes": ["The zone's boundary is listed only where a wave doubles the cell. The softest mode there has 86% of its kinetic energy on Y and 14% on N, and moves the atoms mostly perpendicular to c.", "It's calculated as a metal, without LO–TO splitting, so if the real crystal has a gap, the top of each band of modes may be too low.", "The remaining notes are on the crystal's structure and ground state.", "The ground state's bands, in r²SCAN, touch or overlap only slightly, and that functional can close a real gap.", "Spin–orbit coupling takes the ground state's density of states at the Fermi level from 0.05 to 0.07 per eV per atom."]}, "run_times": {"this_property": ["Our DFT code, r²SCAN single point (5 atoms, 1,600 k-points): 19 s on 4 vCPUs (Intel Xeon).", "Our DFT code, r²SCAN single point, 55 runs: from 9 s (5 atoms, 1,600 k-points) to 2.1 min (20 atoms, 400 k-points) on 16 vCPUs, summing to 56 min.", "phonopy, phonon spectrum and thermal properties from given force constants (5 atoms): 2 s on 4 vCPUs (AMD EPYC).", "phonopy, phonon density of states from given force constants (5 atoms): 2 s on 4 vCPUs (AMD EPYC).", "phonopy, phonon dispersion from given force constants (5 atoms): 2 s on 4 vCPUs (AMD EPYC).", "Together these used 15 vCPU-hours."]}}